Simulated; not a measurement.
{"formula": "Sr2CaP2", "space_group": "Ibam", "property": "point defect", "of": {"defect": "Ca on Sr's site"}, "method": {"name": "HSE06 supercell at one k-point, with the atoms held where r²SCAN+rVV10 left them after a search in PBEsol, and corrected for its size", "program": "VASP 6.6.1, with our DFT code for the band gap and the permittivities, and pydefect 0.10.1 for the correction"}, "notes": ["Charges from +4 to −2 were calculated, in a supercell of 50 atoms whose images lie 11.9 Å apart. There, at one mean-value k-point, away from Γ, VASP relaxed 22 defect structures with PBEsol, and then, with r²SCAN+rVV10, the best at each charge that the defect held. A relaxation stops, often at its first step in the second functional, once it is predicted to gain under 4 meV more in the first or 8 meV in the second, and that gain is counted. One that runs out of steps may have up to 50 meV left. The size correction (after Kumagai and Oba) uses a static permittivity of 11 to 43 by axis.", "An electron that might trap itself beside it wasn't sought. Only the nearest neighbours are listed, so longer bonds may be left out.", "The remaining notes are on the crystal's structure and ground state.", "The gap in r²SCAN+rVV10 is typically 20 to 30% too narrow, by our tests."], "structure": {"cell": {"a": 7.665, "b": 11.888, "c": 6.544}, "sites": [["Sr", "8j", 0.1401, 0.3535, 0], ["Ca", "4a", 0, 0, 0.25], ["P", "8j", 0.2471, 0.1105, 0]], "relaxed_in": "r²SCAN+rVV10", "starting_structure": "a calculated one from the Alexandria database"}, "values": {"host_band_gap_eV": 1.96, "stable_charges": [0], "transition_levels": []}, "ground_state": {"method": "r²SCAN+rVV10", "program": "our DFT code", "energy_above_hull_meV_per_atom": 49, "magnetic_order": "none"}, "notes_on_the_results": {"notes": ["VASP then ran HSE06 on three of the defect's structures and on the perfect cell, with the atoms held. Those are the states that were stable in r²SCAN or might become so, and the hybrid hasn't tested any other charge. The valence-band top is the perfect cell's highest level, moved by r²SCAN's step from its k-point to the true top, and the gap of 2.0 eV is HSE06's by our DFT code.", "The defect is neutral at every Fermi level, with no level found in the gap. No positive state was found to be stable in the gap (though the crossing (+2/0) lies only 0.10 eV inside the valence band). No negative state was found to be stable in the gap (though the crossing (0/−1) lies only 0.16 eV inside the conduction band).", "Counting from the valence-band top, the study from r²SCAN+rVV10's energies, in the same gap, has no level in the gap.", "At a charge of 0, it has 5 P at 2.91 to 3.41 Å and 2 Ca at 3.62 Å, where Sr had 5 P at 3.00 to 3.41 Å and 2 Ca at 3.65 Å."], "on_the_method": {"known_error": "This sort of defect wasn't checked systematically, but donors' levels deeper than 0.1 eV were 0.3 eV from measured ones on average, and anion vacancies' 0.5 eV."}}, "run_times": {"this_property": ["Our DFT code, r²SCAN single point, 2 runs (10 atoms): 6 s (32 k-points) and 10 s (144 k-points) on 4 vCPUs (AMD EPYC).", "Our DFT code, r²SCAN single point with band energies, 3 runs (10 atoms): from 7 s (32 k-points, bands at 4 k-points) to 14 s (32 k-points, bands at 63 k-points) on 4 vCPUs, summing to 33 s.", "Our DFT code, HSE06 single point with band energies (10 atoms, 32 k-points, bands at 1 k-point): 48 s on 16 vCPUs (Intel Xeon).", "Our DFT code, r²SCAN DFPT Γ-point phonons, permittivity and Born charges with their ground state (10 atoms, 48 k-points, further k-points of its own for the field's response): 56 s on 16 vCPUs (AMD EPYC).", "Our DFT code, r²SCAN DFPT Γ-point phonons with their ground state (10 atoms, 240 k-points): 97 s on 16 vCPUs (Intel Xeon).", "pydefect, finite-size charge corrections, 30 runs: 2 to 7 s each on 4 vCPUs, summing to 82 s.", "Its runs, timed or not, include those on the perfect crystal, and the semilocal search for the defect's structures."]}}